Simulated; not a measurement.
{"film": "amorphous In–Ga–Zn oxide (In:Ga:Zn = 10:1:1)", "defect": "one added H", "series": "Added H atoms in amorphous In–Ga–Zn oxide (In:Ga:Zn = 10:1:1), from site to site", "method": "Plane-wave PAW DFT in our DFT code, at the one k-point (¼, ¼, ¼) and at the film's own fixed lattice. r²SCAN found the structures, with the middle of a smooth cutoff at 330 eV in the searches and then at 540 eV. HSE06, DD-PBE0 and HISS are single points at those structures, at 510 eV. DD-PBE0 has 1/ε∞ = 0.25 of exact exchange, by the film's calculated ε∞, and HISS is a double range-separated hybrid. An even number of electrons was relaxed without spin, and then tested for a lower magnetic state in r²SCAN, but in the hybrids only at saddles with a narrow gap. \"HSE06, relaxed\" is no single point, but has each structure converged again in HSE06. At each charge DFT relaxed starting structures about the site, and for a full shell that stayed there a learned potential proposed more. The lowest form at the site was taken, which needn't be the lowest in the cell. Where hops were searched, it then settled, step by step, into any lower minimum that it reaches with its electrons kept, either over less than 0.2 eV or, if that minimum is no hop away, by a way no higher than its lowest hop. Values are for the settled form unless they say otherwise. H was searched throughout one sphere, of radius 3.5 Å about an O, so its forms lie at different places. At +1 it's a hydroxyl. At −1 it was searched as H⁻ on metal, and separately as a hydroxyl beside two electrons that metals trap within 4.2 Å of the H, and a level takes the lower of those in each method unless it says otherwise. That second search mostly began by drawing two metals together as the O between them made way. It had no learned potential, hops or settling, so how fast its form arises is unknown, and charge 0 wasn't started from it. A hop moves an O or H by over 1.5 Å to another site, or changes what an H is bonded to. It keeps any trapped electrons at every minimum and saddle on its way, and in r²SCAN has a barrier back of at least 0.15 eV. Its barrier is r²SCAN's highest saddle over the start, with no zero-point energy or correction for images. Where it has several, those within 0.1 eV of that one were tested too, and some lower ones, as where its prefactor is large. Its rate adds the waiting time over any of them that lengthens the wait by a quarter or more in some method. An untested one may still be the slowest. A rate is along that one way, and counts no time in any minimum but the start. A hop's end may fall further. A single hop may be undone, so these aren't the activation energies of diffusion. Climbing-image nudged elastic bands (NEBs) ran towards the likeliest neighbouring minima. A saddle was sought at each hump, and any that converged was relaxed down both sides, until saddles, or NEBs with no hump, joined the two ends, or a few rounds had run. The lowest hops found are given, with each sort of end in turn. Rates are from harmonic transition-state theory with quantum modes and no thermal expansion, times Skodje and Truhlar's tunnelling factor for a parabolic barrier. A prefactor is one saddle's rate divided by exp(−barrier/kT), so it includes the zero-point energy, which the barrier leaves out. Every method's rate has r²SCAN's prefactor, in which any other mode within 15 cm⁻¹ of zero counts as 15. The modes are the whole cell's, at the lower cutoff. Structures and charges are r²SCAN's. In, Ga and Zn count as bonded to O within 2.65, 2.35 and 2.5 Å, and to H within 2.45, 2.2 and 2.25. A bond to O is broken or made if it passes that by 0.15 Å on both sides. Coordinates are in Å from the O, the vacant site, the H or the middle of two H.", "film's_making": "The film is modelled by 7 cubic, periodic and stoichiometric cells of 177 atoms, with no surface and no hydrogen of their own. A learned potential cooled each from a melt, at 30 K/ps from 1,900 to 700 K, at no pressure. Most compositions were cooled more slowly, but those like this one then tend to crystallise. 1 more of this film's cells was dropped for beginning to crystallise. r²SCAN relaxed the cells to zero pressure, though a cube keeps a shear stress of about 1 GPa, and aged them: it put a vacancy (neutral, and +2) or a proton at each O, or a hydride beside each metal atom, relaxed, undid that and relaxed again, and kept any form that was over 0.04 eV lower with no O–O or metal–metal bond. A wider search can still find lower ones. A sputtered or ALD film isn't made so, and its structure may differ.", "known_errors": "At 34 sites r²SCAN's search was repeated with twice the effort and another seed. Of their 50 lowest barriers, 37 stayed within 0.05 eV. The rest moved by a median of 24%, and three several-fold, mostly as the defect began in another form. At the full cutoff and with opposite finite differences, 12 hops' r²SCAN prefactors moved by 0.08 of a decade (root mean square; 20%), but the harmonic approximation itself wasn't tested. Converged again in cells eight times as large, in r²SCAN at the lower cutoff, 61 barriers moved by 0.10 eV (root mean square; 12% of their mean), and most where the defect rearranges the film widely. Nine more had saddles whose filled level lay over r²SCAN's conduction edge or within 0.3 eV of it, and at least four of those ionised. Even with their electrons kept at the defect, the nine fell by 25% on average (17% in HSE06 at those structures), and two by over 75%. At the same structures, 31 r²SCAN barriers differed in VASP by 0.05 eV (root mean square; 6%). Against the RPA at the same structures, 36 barriers of defects with H were on average 12% lower in r²SCAN, and 7 to 8% in HSE06 and DD-PBE0, while HISS's scattered by 12%. For 24 of bare vacancies, the root mean square difference was 5% in HSE06 and DD-PBE0, 10% in r²SCAN and 14% in HISS. ", "lab_check": "We found no measurement of single hops in a film, or of H⁻'s, so only H⁺'s long-range diffusion was tested. For H⁺ in crystalline In₂O₃, HSE06's diffusivity at 450 °C was 6 times the measured one, within our bar of 30 times, but its activation energy was 44% (0.21 eV) too high, which misses our bar of 25%. In amorphous InGaZnO₄, HSE06's diffusivity (a geometric mean of eight cells) was off from four measured ones by a factor of 12 (from the logarithms' root mean square), within the bar of 30, being about 12 times too low at 100 °C and 19 times too high at 400. Its activation energy was 54% (0.44 eV) over the slope through those four, which misses the bar of 25%, and the other methods' were 46 to 68% over. The search was widened after the first comparison, in which HSE06 had a factor of 14 and 61%. The four are from one study, by way of a later paper's figure, of films rich in H whose ratio we took to be 1:1:1, and don't lie on one line: deuterium's slope up to 200 °C is 0.89 eV, and H's from 300 °C is 1.29. In crystalline ZnO, where we set no bar as measured slopes disagree, HSE06's diffusivity at 300 °C was about 85 times two measured ones, which traps may lower. Models of films' anneals and transistors' drift that were built on like calculations have missed their tests against measurements.", "cell": {"atoms": "In60 Ga6 Zn6 O105", "side_Å": 13.35, "film's_density_g/cm³": 6.57}, "site": "cell 5, site 78, an O that was chosen at random, apart from its cell's others", "charges": [{"charge": "+1", "start": {"hydrogen_is": "a hydroxyl", "hydrogen": [{"nearest_O_Å": 0.968, "next_O_Å": 2.6, "between_those_O_Å": 3.49, "nearest_O's_metals": "In at 2.15 Å (5 O), In at 2.16 Å (5 O), In at 2.33 Å (6 O)", "Bader_charge_e": 0.6}]}, "search": "14 relaxations at neighbouring places, 28 NEBs and 40 saddles, after pooling with another search in this cell", "hops": [{"hop": "the proton moves to another O", "saddles_on_the_way": 2, "H_moves_Å": [1.59], "film's_change": {"furthest_move": "In by 0.66 Å", "move_over_0.5_Å": "1 In", "bonds_broken": "1 In–O", "bonds_made": "1 In–O"}, "saddle": {"its_unstable_mode_moves_most": "H", "hydrogen": [{"nearest_O_Å": 1.246, "next_O_Å": 1.27, "between_those_O_Å": 2.5, "nearest_O's_metals": "In at 2.11 Å (5 O), In at 2.14 Å (6 O), In at 2.51 Å (6 O)", "Bader_charge_e": 0.6}], "atoms_within_3.5_Å_of_the_moving_H_xyz": "H 0.00 0.00 0.00; O 1.10 0.30 0.49; O -1.05 -0.57 -0.42; In 0.77 -1.37 1.75; In -0.07 -1.75 -1.90; Zn -2.19 0.89 -1.12; O 1.02 -2.54 -0.04; O -0.67 1.88 -2.00; O 1.65 -0.41 -2.30; O -1.29 -1.58 2.11; In 2.87 0.41 -0.72; O -2.26 1.79 0.88; In -2.40 -2.31 0.39", "imaginary_wavenumber_cm⁻¹": 1255}, "end": {"hydrogen_is": "a hydroxyl", "hydrogen": [{"nearest_O_Å": 0.975, "next_O_Å": 2.18, "between_those_O_Å": 3.08, "nearest_O's_metals": "Zn at 2.00 Å (5 O), In at 2.19 Å (6 O), In at 2.32 Å (6 O)", "Bader_charge_e": 0.59}]}, "end_over_the_start_eV": {"r²SCAN": 0.08, "HSE06": 0.12, "DD-PBE0": 0.12, "HISS": 0.2, "HSE06, relaxed": 0.12}, "barrier_eV": {"r²SCAN": 0.55, "HSE06": 0.67, "DD-PBE0": 0.68, "HISS": 0.89, "HSE06, relaxed": 0.68}, "barrier's_range_across_methods": {"eV": 0.34, "percent_of_their_mean": 49}, "zero-point_change_eV": -0.14, "rates": {"100 °C": {"prefactor_THz": 910.0, "log10_of_the_rate_per_second": {"r²SCAN": 7.5, "HSE06": 5.9, "DD-PBE0": 5.8, "HISS": 3.0, "HSE06, relaxed": 5.8}, "range_in_decades": 4.6, "H's_rate_over_D's": 7.1}, "250 °C": {"prefactor_THz": 150.0, "log10_of_the_rate_per_second": {"r²SCAN": 8.9, "HSE06": 7.7, "DD-PBE0": 7.6, "HISS": 5.6, "HSE06, relaxed": 7.6}, "range_in_decades": 3.3, "H's_rate_over_D's": 3.6}, "400 °C": {"prefactor_THz": 65.0, "log10_of_the_rate_per_second": {"r²SCAN": 9.7, "HSE06": 8.8, "DD-PBE0": 8.7, "HISS": 7.2, "HSE06, relaxed": 8.7}, "range_in_decades": 2.5, "H's_rate_over_D's": 2.7}}}, {"hop": "the proton moves to another O", "saddles_on_the_way": 2, "H_moves_Å": [3.25], "film's_change": {"furthest_move": "O by 0.77 Å", "move_over_0.5_Å": "1 O and 1 In", "bonds_broken": "1 In–O", "bonds_made": "2 In–O"}, "saddle": {"its_unstable_mode_moves_most": "H", "hydrogen": [{"nearest_O_Å": 0.979, "next_O_Å": 1.87, "between_those_O_Å": 2.7, "nearest_O's_metals": "In at 2.16 Å (6 O), In at 2.23 Å (5 O), In at 2.28 Å (6 O)", "Bader_charge_e": 0.57}], "atoms_within_3.5_Å_of_the_moving_H_xyz": "H 0.00 0.00 0.00; O -0.21 0.89 0.35; O -0.74 -1.70 -0.18; In -1.19 -0.61 1.67; In 1.33 1.32 -1.10; O 2.16 -0.55 -0.05; O -0.07 0.34 -2.46; In 1.23 -2.25 -0.94; In -1.89 -0.96 -2.05; In 0.84 2.10 1.98; O -0.71 0.98 3.00; O -3.18 -0.03 -0.68; O 0.08 -1.81 2.78", "imaginary_wavenumber_cm⁻¹": 341}, "end": {"hydrogen_is": "a hydroxyl", "hydrogen": [{"nearest_O_Å": 1.002, "next_O_Å": 1.58, "between_those_O_Å": 2.54, "nearest_O's_metals": "In at 2.06 Å (5 O), In at 2.16 Å (5 O)", "Bader_charge_e": 0.62}]}, "end_over_the_start_eV": {"r²SCAN": 0.0, "HSE06": -0.06, "DD-PBE0": -0.06, "HISS": -0.11, "HSE06, relaxed": -0.06}, "barrier_eV": {"r²SCAN": 0.99, "HSE06": 1.03, "DD-PBE0": 1.03, "HISS": 1.1, "HSE06, relaxed": 1.04}, "barrier's_range_across_methods": {"eV": 0.12, "percent_of_their_mean": 11}, "zero-point_change_eV": -0.01, "rates": {"100 °C": {"prefactor_THz": 6.2, "log10_of_the_rate_per_second": {"r²SCAN": -0.6, "HSE06": -1.1, "DD-PBE0": -1.2, "HISS": -2.1, "HSE06, relaxed": -1.3}, "range_in_decades": 1.6, "H's_rate_over_D's": 1.3}, "250 °C": {"prefactor_THz": 6.3, "log10_of_the_rate_per_second": {"r²SCAN": 3.3, "HSE06": 2.9, "DD-PBE0": 2.8, "HISS": 2.2, "HSE06, relaxed": 2.8}, "range_in_decades": 1.1, "H's_rate_over_D's": 1.3}, "400 °C": {"prefactor_THz": 6.3, "log10_of_the_rate_per_second": {"r²SCAN": 5.4, "HSE06": 5.1, "DD-PBE0": 5.1, "HISS": 4.5, "HSE06, relaxed": 5.0}, "range_in_decades": 0.9, "H's_rate_over_D's": 1.3}}}, {"hop": "the proton moves to another O", "saddles_on_the_way": 2, "at_the_highest": "H turns on its O", "H_moves_Å": [2.96], "film's_change": {"furthest_move": "O by 0.67 Å", "move_over_0.5_Å": "2 O"}, "saddle": {"its_unstable_mode_moves_most": "H", "hydrogen": [{"nearest_O_Å": 0.977, "next_O_Å": 2.05, "between_those_O_Å": 2.93, "nearest_O's_metals": "Ga at 2.06 Å (5 O), In at 2.14 Å (6 O)", "Bader_charge_e": 0.58}], "atoms_within_3.5_Å_of_the_moving_H_xyz": "H 0.00 0.00 0.00; O -0.02 0.97 -0.12; O 0.33 -1.60 1.23; O 0.81 -1.44 -1.32; In 2.10 -0.63 0.14; In -2.14 1.14 0.15; Ga 1.32 2.32 0.67; O 2.21 0.93 1.60; O -2.49 -0.68 1.53; In -0.13 -3.04 -0.38; Ga -1.08 -1.67 2.38; O -3.22 -0.15 -1.20; O -1.93 2.28 -1.74", "imaginary_wavenumber_cm⁻¹": 463}, "end": {"hydrogen_is": "a hydroxyl", "hydrogen": [{"nearest_O_Å": 1.008, "next_O_Å": 1.65, "between_those_O_Å": 2.63, "nearest_O's_metals": "Ga at 2.01 Å (5 O), In at 2.13 Å (6 O), In at 2.50 Å (6 O)", "Bader_charge_e": 0.61}]}, "end_over_the_start_eV": {"r²SCAN": 0.85, "HSE06": 0.79, "DD-PBE0": 0.8, "HISS": 0.81, "HSE06, relaxed": 0.79}, "barrier_eV": {"r²SCAN": 1.02, "HSE06": 0.98, "DD-PBE0": 0.99, "HISS": 1.02, "HSE06, relaxed": 0.98}, "barrier's_range_across_methods": {"eV": 0.04, "percent_of_their_mean": 4}, "zero-point_change_eV": 0.0, "rates": {"100 °C": {"prefactor_THz": 8.4, "log10_of_the_rate_per_second": {"r²SCAN": -0.9, "HSE06": -0.4, "DD-PBE0": -0.4, "HISS": -0.8, "HSE06, relaxed": -0.3}, "range_in_decades": 0.5, "H's_rate_over_D's": 1.4}, "250 °C": {"prefactor_THz": 8.5, "log10_of_the_rate_per_second": {"r²SCAN": 3.1, "HSE06": 3.5, "DD-PBE0": 3.4, "HISS": 3.1, "HSE06, relaxed": 3.5}, "range_in_decades": 0.4, "H's_rate_over_D's": 1.3}, "400 °C": {"prefactor_THz": 8.4, "log10_of_the_rate_per_second": {"r²SCAN": 5.3, "HSE06": 5.6, "DD-PBE0": 5.5, "HISS": 5.3, "HSE06, relaxed": 5.6}, "range_in_decades": 0.3, "H's_rate_over_D's": 1.4}}}]}, {"charge": "−1", "start": {"hydrogen_is": "H on metal", "hydrogen": [{"nearest_O_Å": 2.511, "its_metals": "In at 1.79 Å (4 O)", "Bader_charge_e": -0.4}]}, "search": "43 relaxations at neighbouring places, 16 NEBs and 22 saddles", "ionising": "It can give electrons to the conduction band, as it becomes a hydroxyl. In r²SCAN the lowest such way found has its top 0.57 eV over the start. That is only an upper bound, and has no rate, since the band lies well over its true edge at this k-point.", "hops": [{"hop": "H moves among the metals", "saddles_on_the_way": 1, "H_moves_Å": [1.68], "film's_change": {"furthest_move": "O by 0.72 Å", "move_over_0.5_Å": "1 O", "bonds_made": "1 In–O"}, "saddle": {"its_unstable_mode_moves_most": "H", "hydrogen": [{"nearest_O_Å": 2.439, "its_metals": "In at 1.94 Å (5 O), In at 2.38 Å (5 O)", "Bader_charge_e": -0.44}], "atoms_within_3.5_Å_of_the_moving_H_xyz": "H 0.00 0.00 0.00; In -1.07 -0.19 -1.61; In -0.99 1.29 1.75; O -2.29 0.81 -0.15; Ga 1.77 1.23 -1.26; O 0.29 2.29 -1.27; O 0.96 -0.03 -2.50; O 0.96 0.40 2.53; O 2.71 -0.19 -0.32; O -2.05 -1.98 -0.32; O -0.69 -1.95 2.05; Ga -0.70 -2.96 0.54; O 0.77 -2.96 -0.59; In 2.11 -1.70 -1.77; In 2.76 0.85 1.62", "imaginary_wavenumber_cm⁻¹": 186}, "end": {"hydrogen_is": "H on metal", "hydrogen": [{"nearest_O_Å": 2.494, "its_metals": "In at 1.74 Å (5 O)", "Bader_charge_e": -0.37}]}, "end_over_the_start_eV": {"r²SCAN": 0.2, "HSE06": 0.31, "DD-PBE0": 0.31, "HISS": 0.46, "HSE06, relaxed": 0.32}, "barrier_eV": {"r²SCAN": 0.36, "HSE06": 0.5, "DD-PBE0": 0.5, "HISS": 0.68, "HSE06, relaxed": 0.52}, "barrier's_range_across_methods": {"eV": 0.33, "percent_of_their_mean": 64}, "zero-point_change_eV": -0.07, "rates": {"100 °C": {"prefactor_THz": 32.0, "log10_of_the_rate_per_second": {"r²SCAN": 8.7, "HSE06": 6.7, "DD-PBE0": 6.7, "HISS": 4.3, "HSE06, relaxed": 6.5}, "range_in_decades": 4.4, "H's_rate_over_D's": 1.3}, "250 °C": {"prefactor_THz": 22.0, "log10_of_the_rate_per_second": {"r²SCAN": 9.9, "HSE06": 8.5, "DD-PBE0": 8.5, "HISS": 6.8, "HSE06, relaxed": 8.4}, "range_in_decades": 3.1, "H's_rate_over_D's": 1.2}, "400 °C": {"prefactor_THz": 19.0, "log10_of_the_rate_per_second": {"r²SCAN": 10.6, "HSE06": 9.5, "DD-PBE0": 9.5, "HISS": 8.2, "HSE06, relaxed": 9.4}, "range_in_decades": 2.4, "H's_rate_over_D's": 1.2}}}]}], "note_on_the_runs": "A run of rough relaxations has up to four, with the time of all and the steps of the longest.", "run_times": ["rough r²SCAN relaxations of a search, in our DFT code, 16 runs (178 atoms): 93 to 535 s each on 8 vCPUs (AMD EPYC, Intel Xeon).", "rough r²SCAN bands, with their saddles and descents, in our DFT code, 44 runs (178 atoms): 176 to 2,582 s each on 8 vCPUs (AMD EPYC, Intel Xeon).", "a rough r²SCAN saddle and its descents, in our DFT code (178 atoms): 538 s on 4 vCPUs (Intel Xeon).", "r²SCAN saddle search and single point, in our DFT code, 5 runs (178 atoms): 251 to 717 s each on 8 vCPUs (AMD EPYC, AMD EPYC 9755, Intel Xeon).", "single points in HSE06, DD-PBE0, HISS, with the search for lower states, in our DFT code, 4 runs (178 atoms): 43 to 63 s each on one H100.", "HSE06 saddle search and single point, in our DFT code (178 atoms): 44 s on one H100.", "r²SCAN relaxation and single point, in our DFT code, 4 runs (178 atoms): 193 to 292 s each on 8 vCPUs (AMD EPYC, Intel Xeon).", "HSE06 relaxation and single point, in our DFT code, 4 runs (178 atoms): 413 to 3,146 s each on 16 vCPUs (AMD EPYC, Intel Xeon).", "the whole cell's rough r²SCAN force constants, by finite differences, in our DFT code, 5 runs (178 atoms): 14,192 to 16,923 s each on 4 vCPUs (AMD EPYC).", "the whole cell's rough r²SCAN force constants, by finite differences, in our DFT code, 3 runs (178 atoms): 232 to 239 s each on one H100.", "single points in HSE06, DD-PBE0, HISS, with the search for lower states, in our DFT code, 4 runs (178 atoms): 748 to 1,600 s each on 16 vCPUs (AMD EPYC, Intel Xeon).", "HSE06 saddle search and single point, in our DFT code, 3 runs (178 atoms): 1,094 to 4,056 s each on 16 vCPUs (AMD EPYC, Intel Xeon).", "single points in r²SCAN, HSE06, DD-PBE0, HISS, with the search for lower states, in our DFT code, 4 runs (178 atoms): 49 to 68 s each on one H100."]}